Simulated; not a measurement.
{"formula": "CeHf7O16", "space_group": "P-1", "property": "spin–orbit splittings at the band edges", "method": {"name": "r²SCAN with spin–orbit coupling", "program": "dft", "known_error": "In our tests on 11 semiconductors with no atom heavier than tellurium, r²SCAN's split-off energies were typically 5% under the measured ones (in Carrier and Wei, arXiv:cond-mat/0403409), while its gaps are usually too narrow, and its spin splittings have had only one test against measurement (Sakano et al., arXiv:1205.3005)."}, "notes": ["The bands, and so the gap, were made self-consistent with spin–orbit coupling, with no atom moved.", "The crystal has an inversion, which with time reversal keeps every level twofold, so no band's spins are split.", "Coordinates of k are in the reciprocal axes of the conventional cell.", "The remaining notes are on the crystal's structure and ground state.", "The gap in r²SCAN is typically 20 to 30% too narrow, by our tests."], "structure": {"cell": {"a": 8.584, "b": 8.612, "c": 9.554, "alpha": 110.58, "beta": 107.66, "gamma": 105.43}, "sites": [["Ce", "2i", 0.1283, 0.1184, 0.2786], ["Hf", "2i", 0.1264, 0.6138, 0.7828], ["Hf", "2i", 0.1665, 0.9082, 0.5343], ["Hf", "2i", 0.1692, 0.4147, 0.0368], ["Hf", "2i", 0.3324, 0.5979, 0.4696], ["Hf", "2i", 0.3392, 0.0962, 0.9654], ["Hf", "2i", 0.3753, 0.3843, 0.7178], ["Hf", "2i", 0.3787, 0.8784, 0.215], ["O", "2i", 0.086, 0.6326, 0.3987], ["O", "2i", 0.0994, 0.1407, 0.9066], ["O", "2i", 0.1112, 0.6467, 0.0144], ["O", "2i", 0.1116, 0.1478, 0.5237], ["O", "2i", 0.1328, 0.3654, 0.2395], ["O", "2i", 0.1457, 0.8486, 0.7405], ["O", "2i", 0.2375, 0.4476, 0.8582], ["O", "2i", 0.2383, 0.9346, 0.356], ["O", "2i", 0.2625, 0.5519, 0.6414], ["O", "2i", 0.275, 0.0464, 0.137], ["O", "2i", 0.3675, 0.1541, 0.7632], ["O", "2i", 0.3691, 0.6546, 0.2631], ["O", "2i", 0.3919, 0.8456, 0.9838], ["O", "2i", 0.3981, 0.3623, 0.4954], ["O", "2i", 0.4131, 0.8728, 0.6079], ["O", "2i", 0.4131, 0.3733, 0.1085]], "relaxed_in": "r²SCAN", "starting_structure": "an ordered model of a disordered alloy, made by putting other elements into a structure from the Materials Project or the Crystallography Open Database and relaxing it with the learned potential PET-OMat"}, "values": {"r²SCAN_gap_without_the_coupling_eV": 2.3, "r²SCAN_gap_with_the_coupling_eV": 2.22, "valence_top_at": "Γ", "conduction_bottom_at": "zone-boundary point k = (0.5, 0, −0.5)", "valence_spin_splitting_meV": 0, "valence_spin_splitting_coefficient_α_eV_Å": 0, "conduction_spin_splitting_meV": 0, "conduction_spin_splitting_coefficient_α_eV_Å": 0}, "ground_state": {"method": "r²SCAN", "program": "dft", "energy_above_hull_meV_per_atom": 33, "magnetic_order": "none"}, "notes_on_the_results": {"notes": ["Without the coupling, the conduction edge at the zone-boundary point k = (0.5, 0, −0.5) has three levels within 133 meV. With it, the second pair of levels there lies 49 meV higher than the first, and the third 196 meV higher. The closest fit to one threefold level has a split-off energy of 140 meV, with the reverse of the coupling's sign in p orbitals. That doesn't count as a value, since they may be unrelated f levels of Ce.", "Without the coupling, the valence edge isn't a threefold level that lies clear of the other bands, so it gets no split-off energy."]}, "run_times": {"this_property": ["r²SCAN+SOC single point with band energies (48 atoms, 3×3×3 k-mesh, with a search for the band edges over many further k-points): 4.0 h on 16 vCPUs (AMD EPYC)."]}}